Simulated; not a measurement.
{"formula": "CaPd2Au10", "space_group": "Fmmm", "property": "Mössbauer parameters", "of": {"nucleus": "197Au"}, "method": {"name": "r²SCAN", "program": "dft", "known_error": "Those of linear gold(I) were 11 to 38% too small, and those of square-planar gold(III) up to 1.9 mm/s off, most of all where the measured one is near zero."}, "notes": ["Spin–orbit coupling is left out, which can move the gradients at and beside Au. In our tests it moved some heavy elements' by next to nothing, and Bi's in Bi₂Se₃ by over half.", "Where the asymmetry is near 1, the signs and Vzz's axis say little."], "structure": {"cell": {"a": 5.685, "b": 12.989, "c": 13.167}, "sites": [["Ca", "4a", 0, 0, 0], ["Pd", "8e", 0.25, 0.25, 0], ["Au", "8d", 0.25, 0, 0.25], ["Au", "16m", 0, 0.1097, 0.3928], ["Au", "16m", 0, 0.1736, 0.1671]], "relaxed_in": "r²SCAN", "starting_structure": "a calculated one from the Alexandria database"}, "values": {"sites": {"Au1": {"isomer_shift_mm_per_s": null, "quadrupole_splitting_mm_per_s": -1.82, "Vzz_1e21_V_per_m2": -15.6, "asymmetry": 0.81, "Vzz_axis": "at 40° to its shortest bond (to Au)"}, "Au2": {"isomer_shift_mm_per_s": null, "quadrupole_splitting_mm_per_s": -2.28, "Vzz_1e21_V_per_m2": -21.4, "asymmetry": 0.06, "Vzz_axis": "at 32° to its shortest bond (to Pd)"}, "Au3": {"isomer_shift_mm_per_s": null, "quadrupole_splitting_mm_per_s": -1.64, "Vzz_1e21_V_per_m2": -13.8, "asymmetry": 0.9, "Vzz_axis": "at 36° to its shortest bond (to Pd)"}}}, "ground_state": {"method": "r²SCAN", "program": "dft", "energy_above_hull_meV_per_atom": 35, "magnetic_order": "none"}, "notes_on_the_results": {"notes": ["The parameters are for atoms at rest. Velocities are for the γ ray of 77.3 keV. The splitting has the sign of eQVzz, for the ground level's tabulated quadrupole moment Q of +547 mb (Stone, IAEA, INDC(NDS)-0833, 2021). A site's number counts its element's sites in the structure's order.", "At Au1 the isomer shift comes out as +0.36 mm/s.", "At Au2 the isomer shift comes out as +0.97 mm/s.", "At Au3 the isomer shift comes out as +0.58 mm/s.", "By Löwdin's projections in the DFT code, Au1's d orbitals hold 9.73 electrons, and dxy + dx²−y² − (dxz + dyz)/2 − dz² is +0.03, with z along the axis of Vzz; Au2's d orbitals hold 9.75 electrons, and dxy + dx²−y² − (dxz + dyz)/2 − dz² is +0.04, with z along the axis of Vzz; Au3's d orbitals hold 9.79 electrons, and dxy + dx²−y² − (dxz + dyz)/2 − dz² is +0.03, with z along the axis of Vzz. These counts move charge from anions to cations, so they compare only between sites with like neighbours, and to about 0.03 electron. A positive imbalance makes Vzz more positive, but uneven p orbitals, which aren't counted, often outweigh it.", "The isomer shift is against a source in Pt, from the density at the nucleus by a straight line that is fitted to the measured shifts of 12 sites. It misses those by nearly a fifth of their range, so the shift isn't given as a value."]}, "run_times": {"this_property": ["r²SCAN single point with electric field gradients (13 atoms, 768 k-points): 4.6 min on 4 vCPUs (Intel Xeon).", "r²SCAN single point with electric field gradients on a coarser k-mesh as a check (13 atoms, 360 k-points): 1.8 min on 4 vCPUs (Intel Xeon).", "r²SCAN single point (13 atoms, 360 k-points): 20 s on 16 vCPUs (AMD EPYC).", "Together these used 31 vCPU-minutes."]}}